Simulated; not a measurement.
{"formula": "Pt5AgP", "space_group": "P4/mmm", "property": "orbital make-up of the electronic states", "method": {"name": "r²SCAN, with Löwdin's projections of the states", "program": "our DFT code", "known_error": "In our tests on 61 crystals, our DFT code and VASP agreed within 0.05 eV on a centre and 1 point on a share nine times in ten, but another choice of orbitals often changes a share by 10 to 60% of itself, and typically moves a centre by 0.1 eV, or by 0.3 for an early metal's d and 0.7 for a metal's p."}, "notes": ["Our DFT code projects the states on free atoms' orbitals, made orthogonal by Löwdin's method, and our own script averages over energy, so counts and shares are approximate.", "A shell's centre is the mean energy of the middle 80% of its filled states, over all its element's atoms, and its marks are the means around their 10% and 90% points. Its count includes its share of the bonds, so a formally empty shell has one too.", "Energies are from the Fermi level, and states are counted down to −12 eV, or −17 for P 3p. A shell may have gaps between its marks, so its centre is a mean and needn't be a level. Weight in a distant band can pull a mark far out, and the centre too.", "Densities of states are of both spins, and are converged to about 5%, except beside narrow peaks and in dips. Those at the Fermi level are averaged over about 0.1 eV, so beside a steep edge they take in its tail.", "The rest of the states lies in shells that aren't named, such as most elements' outer s, or in no orbital, as between the atoms. Most metals' empty p shells aren't projected on, so their neighbours' counts and shares take in part of that weight.", "These states are calculated without spin–orbit coupling, which would split Pt 5d."], "structure": {"cell": {"a": 3.92, "c": 7.067}, "sites": [["Pt", "1a", 0, 0, 0], ["Pt", "4i", 0, 0.5, 0.2978], ["Ag", "1c", 0.5, 0.5, 0], ["P", "1b", 0, 0, 0.5]], "relaxed_in": "r²SCAN", "starting_structure": "a calculated one from the Materials Project"}, "values": {"filled_shells": {"Pt 5d": {"electrons_per_atom": 9.0, "centre_eV": -3.18, "lower_mark_eV": -5.9, "upper_mark_eV": -0.8}, "Ag 4d": {"electrons_per_atom": 9.8, "centre_eV": -4.14, "lower_mark_eV": -5.7, "upper_mark_eV": -1.6}, "P 3p": {"electrons_per_atom": 3.4, "centre_eV": -6.38, "lower_mark_eV": -8.1, "upper_mark_eV": -1.7}}, "states_at_the_fermi_level_per_eV_per_atom": 0.72, "mean_states_per_eV_per_atom_in_ranges_from_the_fermi_level": {"−1.5 to 0 eV": 1.11, "−0.3 to 0 eV": 0.81, "0 to 0.3 eV": 0.54, "0 to 1.5 eV": 0.3}, "shares_at_the_fermi_level_percent": {"Pt 5d": 72, "P 3p": 7, "Ag 4d": 5, "the rest": 15}, "states_at_the_fermi_level_per_eV_per_atom_of_its_element": {"Pt 5d": 0.73, "Ag 4d": 0.26, "P 3p": 0.37}}, "ground_state": {"method": "r²SCAN", "program": "our DFT code", "energy_above_hull_meV_per_atom": 22, "magnetic_order": "none"}, "notes_on_the_results": {"notes": ["Within 1.5 eV of the Fermi level the density of states, per eV and atom and averaged over about 0.1 eV, is highest (1.66) at the lower end of that range. Within 1.5 eV of the Fermi level it is lowest (0.17) at +0.65 eV."]}, "run_times": {"this_property": ["Our DFT code, r²SCAN single point with density of states (7 atoms, 405 k-points, 2,890-point k-mesh for the density of states): 39 s on 4 vCPUs (Intel Xeon)."]}}